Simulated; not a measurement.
{"material": "Pd(111) on HfO₂(100) (polar orthorhombic hafnia structure)", "family": "metal films on oxides and halides", "design": {"metal": "Pd(111)", "substrate": "o-HfO2(100)"}, "interface": "Pd(111) on HfO₂(100) (polar orthorhombic hafnia structure)", "metal_structure": "fcc", "model": "A clean film on a clean face, at 0 K. It is strained to a common cell with at least six of its atoms to a layer, and never to a smaller one or a multiple of that, even where the two lattices match, so it usually meets the face at many different sites. The work of adhesion is the work to part them, or twice the metal's surface energy if that is less. The contact angle follows from it by the Young–Dupré equation.", "method": "r²SCAN+rVV10 with PAW at 450 eV, in the DFT code. The learned potential PET-MAD searched for the face's reconstruction and the film's placing, and DFT relaxed the lowest that it found, with the ceramic's lower half held and the film's outer layers rigid. There is no dipole correction. Each material's crystal and surface energy, and an insulator's band edges, were calculated once beforehand, and aren't among this design's timed runs.", "check_against_measurements": {"summary": "The work of adhesion was compared with published wetting, mostly read at second hand (Harding 1970, Ogino 1973, Li 1992, Gladkikh 2015, and others). Nearly all is of liquid drops, whose works were divided by 0.78, the median ratio of the liquids' measured tensions to the calculated surface energies. On 46 pairs, changes were 0.73 J/m² off, against 0.84 for predicting none, but changes of substrate alone were no better than predicting none, and Fe, Co and Ni on silica came out about 1 J/m² too low. So the least change is supported only for a change of metal. A single contact angle, fitted to all pairs, does better, at 0.60. Pairs that reacted in the laboratory were left out, though some are allowed here, such as Ti on MgO. The angle was not scored, and the height and the barrier are unchecked. Three pairs that were found later, on Y₂O₃ and BaTiO₃, were missed by 0.4 to 0.6 J/m², and leave those figures nearly as they are. Only 16 of the listed crystals were compared, so the rest are unchecked, as are films of Sb, Bi and compounds.", "properties": {"work of adhesion": {"bar": "missed, with an error in a change of 0.73 J/m² where at most 0.45 was allowed, and 73% of signs right where 80% were needed", "least_change_taken_as_resolved": "0.8 J/m²"}}, "failed": {"a work of adhesion's change between two substrates": "an error in a change of 0.68 J/m², against a bar of 0.45 and 0.60 for predicting no change"}}, "known_limit": "The work to part is the strained film's, while the metal's surface energy is the unstrained one. The contact angle, the cap on the work of adhesion and any interface energy therefore mix the two, and may be biased where the strain changes the film's area by over 5%, as it does in this cell. The size of that bias wasn't calculated.", "work_of_adhesion_J_per_m2": 1.42, "work_to_part_J_per_m2": 1.42, "work_to_part_before_sides_relax_J_per_m2": 1.65, "work_to_part_by_PET_MAD_J_per_m2": 1.0, "given_back_as_sides_relax_J_per_m2": {"film": 0.06, "ceramic": 0.17}, "contact_angle_degrees": 104, "metal_surface_energy_J_per_m2": 1.89, "ceramic_surface_energy_mean_of_both_faces_J_per_m2": 1.98, "first_layer_above_highest_ceramic_atom_angstrom": 1.72, "first_layer_to_nearest_ceramic_atom": {"Pd–O": {"least_angstrom": 2.0, "mean_angstrom": 2.41, "film_atoms": 14, "film_atoms_near_the_least": 9, "near_means_within_angstrom": 0.35}, "Pd–Hf": {"least_angstrom": 2.87, "mean_angstrom": 3.12, "film_atoms": 14, "film_atoms_near_the_least": 8, "near_means_within_angstrom": 0.35}}, "in_the_top_angstrom_of_a_cell_of_the_bare_face": "2 O and 1 Hf", "area_angstrom2": 101.3, "film_principal_strains": [0.0528, 0.0476], "angle_as_laid_between_film_shortest_in_plane_bond_and_face_shortest_repeat_degrees": 0.0, "k_mesh": [5, 2, 1], "electron_barrier_with_HSE06_edges_eV": 2.44, "ceramic_HSE06_gap_on_its_mesh_eV": 6.14, "barrier_range_over_the_middle_atoms_eV": 0.29, "barrier_definition": "The bulk's HSE06 conduction edge, lined up on the electrostatic potential at the slab's middle atoms, less the slab's r²SCAN+rVV10 Fermi level. The range is the span of those atoms' line-ups. That span is between single sites of a thin, relaxed slab, and isn't the mean's error. In 173 test designs the innermost atoms alone moved the mean by at most about 0.25 eV.", "bulk_HSE06_and_r2SCAN_edges_seconds_on_16_CPUs": 103, "crystals": ["HfO₂ is indexed in Pca21, with a = 5.230 Å, b = 5.018 Å, c = 5.045 Å, as DFT relaxed it. It started from the Materials Project's entry mp-685097, which PET-MAD relaxed first."], "structure_relaxed_by_PET_MAD": {"cell_angstrom": [[5.018, 0.0, 0.0], [0.0, 20.179, 0.0], [0.0, 0.0, 29.384]], "elements": ["O", "O", "O", "O", "O", "O", "O", "O", "Hf", "Hf", "Hf", "Hf", "Hf", "Hf", "Hf", "Hf", "O", "O", "O", "O", "O", "O", "O", "O", "O", "O", "O", "O", "O", "O", "O", "O", "Hf", "Hf", "Hf", "Hf", "Hf", "Hf", "Hf", "Hf", "O", "O", "O", "O", "O", "O", "O", "O", "O", "O", "O", "O", "O", "O", "O", "O", "Hf", "Hf", "Hf", "Hf", "Hf", "Hf", "Hf", "Hf", "O", "O", "O", "O", "O", "O", "O", "O", "O", "O", "O", "O", "O", "O", "O", "O", "Hf", "Hf", "Hf", "Hf", "Hf", "Hf", "Hf", "Hf", "O", "O", "O", "O", "O", "O", "O", "O", "Pd", "Pd", "Pd", "Pd", "Pd", "Pd", "Pd", "Pd", "Pd", "Pd", "Pd", "Pd", "Pd", "Pd", "Pd", "Pd", "Pd", "Pd", "Pd", "Pd", "Pd", "Pd", "Pd", "Pd", "Pd", "Pd", "Pd", "Pd", "Pd", "Pd", "Pd", "Pd", "Pd", "Pd", "Pd", "Pd", "Pd", "Pd", "Pd", "Pd", "Pd", "Pd", "Pd", "Pd", "Pd", "Pd", "Pd", "Pd", "Pd", "Pd", "Pd", "Pd", "Pd", "Pd", "Pd", "Pd"], "positions_angstrom": [[0.029, 1.264, 5.5], [0.029, 6.309, 5.5], [0.029, 11.354, 5.5], [0.029, 16.399, 5.5], [2.472, 3.974, 5.725], [2.472, 9.019, 5.725], [2.472, 14.064, 5.725], [2.472, 19.108, 5.725], [1.206, 2.541, 6.446], [1.206, 7.586, 6.446], [1.206, 12.631, 6.446], [1.206, 17.676, 6.446], [3.811, 5.145, 6.627], [3.811, 10.19, 6.627], [3.811, 15.234, 6.627], [3.811, 0.1, 6.627], [2.745, 1.667, 7.285], [2.745, 6.712, 7.285], [2.745, 11.757, 7.285], [2.745, 16.802, 7.285], [0.121, 3.818, 7.59], [0.121, 8.863, 7.59], [0.121, 13.908, 7.59], [0.121, 18.953, 7.59], [0.131, 1.307, 8.073], [0.131, 6.352, 8.073], [0.131, 11.396, 8.073], [0.131, 16.441, 8.073], [2.789, 4.288, 8.456], [2.789, 9.333, 8.456], [2.789, 14.378, 8.456], [2.789, 19.423, 8.456], [3.814, 2.564, 9.026], [3.814, 7.609, 9.026], [3.814, 12.653, 9.026], [3.814, 17.698, 9.026], [1.154, 5.08, 9.335], [1.154, 10.125, 9.335], [1.154, 15.17, 9.335], [1.154, 0.035, 9.335], [2.147, 1.83, 9.875], [2.147, 6.874, 9.875], [2.147, 11.919, 9.875], [2.147, 16.964, 9.875], [4.814, 3.781, 10.414], [4.814, 8.826, 10.414], [4.814, 13.871, 10.414], [4.814, 18.916, 10.414], [4.814, 1.258, 10.576], [4.814, 6.303, 10.576], [4.814, 11.348, 10.576], [4.814, 16.393, 10.576], [2.161, 4.32, 11.119], [2.166, 9.363, 11.107], [2.166, 14.404, 11.106], [2.162, 19.448, 11.118], [1.143, 2.558, 11.629], [1.153, 7.597, 11.63], [1.157, 12.637, 11.626], [1.154, 17.684, 11.63], [3.825, 5.078, 11.954], [3.83, 10.108, 11.948], [3.826, 15.158, 11.946], [3.826, 0.026, 11.952], [2.765, 1.746, 12.545], [2.789, 6.813, 12.544], [2.776, 11.832, 12.562], [2.765, 16.874, 12.562], [0.094, 3.784, 12.936], [0.119, 8.835, 12.927], [0.127, 13.888, 12.93], [0.112, 18.92, 12.954], [0.098, 1.237, 13.39], [0.118, 6.286, 13.403], [0.135, 11.354, 13.394], [0.111, 16.391, 13.392], [2.75, 4.255, 13.765], [2.771, 9.295, 13.738], [2.766, 14.306, 13.725], [2.752, 19.35, 13.756], [3.757, 2.58, 14.28], [3.788, 7.63, 14.282], [3.79, 12.664, 14.293], [3.781, 17.71, 14.314], [1.172, 5.05, 14.647], [1.221, 10.129, 14.607], [1.19, 15.126, 14.563], [1.158, -0.021, 14.594], [2.372, 1.486, 15.231], [2.361, 6.617, 15.246], [2.439, 11.619, 15.335], [2.415, 16.602, 15.264], [0.11, 3.524, 15.43], [0.063, 8.719, 15.416], [0.072, 13.727, 15.45], [0.06, 18.744, 15.53], [7.419, 1.454, 17.332], [4.896, 0.054, 17.29], [7.434, 4.322, 17.339], [4.909, 2.916, 17.381], [7.444, 7.153, 17.309], [4.943, 5.778, 17.287], [7.386, 10.061, 17.324], [4.899, 8.631, 17.424], [7.399, 12.949, 17.323], [4.91, 11.467, 17.333], [7.368, 15.878, 17.287], [4.853, 14.419, 17.388], [7.427, 18.766, 17.387], [4.872, 17.271, 17.295], [4.133, 1.46, 19.463], [6.62, 0.028, 19.51], [4.104, 4.351, 19.527], [6.632, 2.88, 19.518], [4.1, 7.206, 19.51], [6.601, 5.763, 19.518], [4.107, 10.085, 19.525], [6.652, 8.624, 19.488], [4.095, 12.956, 19.524], [6.596, 11.527, 19.522], [4.135, 15.859, 19.462], [6.668, 14.432, 19.461], [4.111, 18.75, 19.513], [6.606, 17.299, 19.519], [5.786, 1.448, 21.637], [3.277, 0.006, 21.637], [5.786, 4.33, 21.637], [3.277, 2.889, 21.637], [5.786, 7.213, 21.637], [3.277, 5.772, 21.637], [5.786, 10.096, 21.637], [3.277, 8.654, 21.637], [5.786, 12.979, 21.637], [3.277, 11.537, 21.637], [5.786, 15.861, 21.637], [3.277, 14.42, 21.637], [5.786, 18.744, 21.637], [3.277, 17.303, 21.637], [7.459, 1.448, 23.884], [4.95, 0.006, 23.884], [7.459, 4.33, 23.884], [4.95, 2.889, 23.884], [7.459, 7.213, 23.884], [4.95, 5.772, 23.884], [7.459, 10.096, 23.884], [4.95, 8.654, 23.884], [7.459, 12.979, 23.884], [4.95, 11.537, 23.884], [7.459, 15.861, 23.884], [4.95, 14.42, 23.884], [7.459, 18.744, 23.884], [4.95, 17.303, 23.884]]}, "structure_relaxed_by_DFT": {"cell_angstrom": [[5.018, 0.0, 0.0], [0.0, 20.179, 0.0], [0.0, 0.0, 29.384]], "elements": ["O", "O", "O", "O", "O", "O", "O", "O", "Hf", "Hf", "Hf", "Hf", "Hf", "Hf", "Hf", "Hf", "O", "O", "O", "O", "O", "O", "O", "O", "O", "O", "O", "O", "O", "O", "O", "O", "Hf", "Hf", "Hf", "Hf", "Hf", "Hf", "Hf", "Hf", "O", "O", "O", "O", "O", "O", "O", "O", "O", "O", "O", "O", "O", "O", "O", "O", "Hf", "Hf", "Hf", "Hf", "Hf", "Hf", "Hf", "Hf", "O", "O", "O", "O", "O", "O", "O", "O", "O", "O", "O", "O", "O", "O", "O", "O", "Hf", "Hf", "Hf", "Hf", "Hf", "Hf", "Hf", "Hf", "O", "O", "O", "O", "O", "O", "O", "O", "Pd", "Pd", "Pd", "Pd", "Pd", "Pd", "Pd", "Pd", "Pd", "Pd", "Pd", "Pd", "Pd", "Pd", "Pd", "Pd", "Pd", "Pd", "Pd", "Pd", "Pd", "Pd", "Pd", "Pd", "Pd", "Pd", "Pd", "Pd", "Pd", "Pd", "Pd", "Pd", "Pd", "Pd", "Pd", "Pd", "Pd", "Pd", "Pd", "Pd", "Pd", "Pd", "Pd", "Pd", "Pd", "Pd", "Pd", "Pd", "Pd", "Pd", "Pd", "Pd", "Pd", "Pd", "Pd", "Pd"], "positions_angstrom": [[0.029, 1.264, 5.5], [0.029, 6.309, 5.5], [0.029, 11.354, 5.5], [0.029, 16.399, 5.5], [2.472, 3.974, 5.725], [2.472, 9.019, 5.725], [2.472, 14.064, 5.725], [2.472, 19.108, 5.725], [1.206, 2.541, 6.446], [1.206, 7.586, 6.446], [1.206, 12.631, 6.446], [1.206, 17.676, 6.446], [3.811, 5.145, 6.627], [3.811, 10.19, 6.627], [3.811, 15.234, 6.627], [3.811, 0.1, 6.627], [2.745, 1.667, 7.285], [2.745, 6.712, 7.285], [2.745, 11.757, 7.285], [2.745, 16.802, 7.285], [0.121, 3.818, 7.59], [0.121, 8.863, 7.59], [0.121, 13.908, 7.59], [0.121, 18.953, 7.59], [0.131, 1.307, 8.073], [0.131, 6.352, 8.073], [0.131, 11.396, 8.073], [0.131, 16.441, 8.073], [2.789, 4.288, 8.456], [2.789, 9.333, 8.456], [2.789, 14.378, 8.456], [2.789, 19.423, 8.456], [3.814, 2.564, 9.026], [3.814, 7.609, 9.026], [3.814, 12.653, 9.026], [3.814, 17.698, 9.026], [1.154, 5.08, 9.335], [1.154, 10.125, 9.335], [1.154, 15.17, 9.335], [1.154, 0.035, 9.335], [2.147, 1.83, 9.875], [2.147, 6.874, 9.875], [2.147, 11.919, 9.875], [2.147, 16.964, 9.875], [4.814, 3.781, 10.414], [4.814, 8.826, 10.414], [4.814, 13.871, 10.414], [4.814, 18.916, 10.414], [4.814, 1.258, 10.576], [4.814, 6.303, 10.576], [4.814, 11.348, 10.576], [4.814, 16.393, 10.576], [2.156, 4.336, 11.106], [2.158, 9.386, 11.098], [2.163, 14.425, 11.097], [2.158, 19.465, 11.106], [1.138, 2.554, 11.645], [1.145, 7.595, 11.649], [1.156, 12.63, 11.643], [1.154, 17.681, 11.651], [3.818, 5.091, 11.964], [3.824, 10.12, 11.96], [3.824, 15.168, 11.961], [3.826, 0.027, 11.968], [2.799, 1.786, 12.506], [2.824, 6.867, 12.502], [2.82, 11.891, 12.524], [2.796, 16.916, 12.535], [0.119, 3.813, 12.912], [0.139, 8.862, 12.902], [0.168, 13.92, 12.913], [0.147, 18.942, 12.948], [0.122, 1.257, 13.363], [0.139, 6.31, 13.367], [0.163, 11.373, 13.356], [0.122, 16.41, 13.383], [2.786, 4.298, 13.758], [2.808, 9.354, 13.748], [2.822, 14.355, 13.732], [2.795, 19.378, 13.742], [3.782, 2.61, 14.272], [3.818, 7.659, 14.275], [3.836, 12.687, 14.297], [3.812, 17.731, 14.346], [1.182, 5.071, 14.653], [1.24, 10.172, 14.63], [1.214, 15.139, 14.556], [1.187, -0.008, 14.582], [2.381, 1.518, 15.162], [2.335, 6.685, 15.158], [2.386, 11.744, 15.251], [2.366, 16.678, 15.208], [0.171, 3.499, 15.372], [0.105, 8.721, 15.363], [0.142, 13.702, 15.423], [0.095, 18.773, 15.515], [7.401, 1.465, 17.237], [4.858, 0.102, 17.194], [7.428, 4.322, 17.253], [4.888, 2.903, 17.294], [7.479, 7.121, 17.204], [4.963, 5.784, 17.174], [7.396, 9.99, 17.253], [4.897, 8.593, 17.343], [7.408, 12.9, 17.193], [4.934, 11.412, 17.194], [7.31, 15.815, 17.182], [4.793, 14.474, 17.301], [7.426, 18.789, 17.278], [4.816, 17.234, 17.182], [4.103, 1.468, 19.379], [6.606, 0.028, 19.408], [4.097, 4.351, 19.423], [6.604, 2.869, 19.427], [4.071, 7.2, 19.418], [6.593, 5.761, 19.418], [4.098, 10.077, 19.429], [6.621, 8.589, 19.408], [4.096, 12.937, 19.402], [6.609, 11.513, 19.41], [4.097, 15.849, 19.376], [6.653, 14.4, 19.342], [4.126, 18.744, 19.398], [6.592, 17.289, 19.4], [5.772, 1.438, 21.519], [3.263, -0.004, 21.519], [5.772, 4.32, 21.519], [3.263, 2.879, 21.519], [5.772, 7.203, 21.519], [3.263, 5.762, 21.519], [5.772, 10.086, 21.519], [3.263, 8.645, 21.519], [5.772, 12.969, 21.519], [3.263, 11.527, 21.519], [5.772, 15.852, 21.519], [3.263, 14.41, 21.519], [5.772, 18.734, 21.519], [3.263, 17.293, 21.519], [7.444, 1.438, 23.766], [4.935, -0.004, 23.766], [7.444, 4.32, 23.766], [4.935, 2.879, 23.766], [7.444, 7.203, 23.766], [4.935, 5.762, 23.766], [7.444, 10.086, 23.766], [4.935, 8.645, 23.766], [7.444, 12.969, 23.766], [4.935, 11.527, 23.766], [7.444, 15.852, 23.766], [4.935, 14.41, 23.766], [7.444, 18.734, 23.766], [4.935, 17.293, 23.766]]}, "run_times": ["search of a film's placings with PET-MAD (152 atoms): 74 s on 16 vCPUs (Intel Xeon).", "r²SCAN+rVV10 relaxation of a slab, 5 runs (56 to 152 atoms): 108 to 1,378 s each on 16 vCPUs (AMD EPYC, Intel Xeon).", "r²SCAN+rVV10 levels of a slab (152 atoms): 228 s on 16 vCPUs (AMD EPYC)."]}